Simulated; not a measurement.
{"formula": "BaGd2PtO5", "space_group": "P4/mbm", "property": "magnetic ordering temperature, exchange couplings and magnons", "method": {"name": "r²SCAN fit to collinear orders' energies, with a classical Monte Carlo", "program": "The DFT code and UppASD 6.0.2", "known_error": "Our tests had too few crystals with such spins to give its error."}, "notes": ["These values belong to the calculated collinear order, which may well not be the real one, and another order would have others.", "The couplings are from the energies of collinear orders, with the relaxed crystal held. 14 runs were made, in cells of up to 36 atoms. The k-meshes have 16 to 36 points.", "The model leaves out anisotropy, which can hold a collinear order against a small gain.", "The Curie–Weiss temperature is much rougher than an ordering temperature, and can have the wrong sign where couplings compete.", "A coupling's neighbours are the number of such pairs that an atom of its first site has, on average.", "With the same couplings, quantum spins S would have mean-field and Curie–Weiss temperatures (S + 1)/S times as large as these classical ones.", "The model leaves out the spins' dipolar energy, which matters where they order at a few kelvin.", "The values leave out spin–orbit coupling.", "The remaining notes are on the crystal's structure and ground state.", "The gap in r²SCAN is typically 20 to 30% too narrow, by our tests.", "With spin–orbit coupling a gap in r²SCAN is usually too narrow, so it needn't be nearer the real one than the gap without.", "r²SCAN can choose the wrong magnetic order, or give one to a crystal that really has none."], "caution": "Some of these results are doubtful; see the notes after them.", "values": {"neel_temperature_K": null, "mean_field_temperature_K": null, "curie_weiss_temperature_K": -11, "model_keeps_the_order": false, "magnon_bandwidth_meV": null, "mean_spins_with_what_they_induce_μB": {"Gd": 7.0}, "chief_couplings": [{"pair": "Gd–Gd", "distance_Å": 3.27, "neighbours": 1, "spins": "parallel", "J_meV": 0.46}, {"pair": "Gd–Gd", "distance_Å": 3.46, "neighbours": 4, "spins": "opposed", "J_meV": -0.68}, {"pair": "Gd–Gd", "distance_Å": 4.9, "neighbours": 2, "spins": "parallel", "J_meV": -0.25}, {"pair": "Gd–Gd", "distance_Å": 5.9, "neighbours": 2, "spins": "parallel", "J_meV": -0.03}]}, "structure": {"cell": {"a": 6.627, "c": 5.905}, "sites": [["Ba", "2a", 0, 0, 0], ["Gd", "4h", 0.1743, 0.6743, 0.5], ["Pt", "2d", 0, 0.5, 0], ["O", "2b", 0, 0, 0.5], ["O", "8k", 0.3598, 0.8598, 0.2574]], "relaxed_in": "r²SCAN", "starting_structure": "a measured one from the Crystallography Open Database"}, "ground_state": {"method": "r²SCAN", "program": "dft", "energy_above_hull_meV_per_atom": 0, "magnetic_order": "antiferromagnetic"}, "notes_on_the_results": {"notes": ["They are fitted to E = −Σ J e·e over pairs of unit vectors, so a positive J favours parallel spins. There are 7 couplings, out to 6.6 Å, which take in those of longer bonds. Of the couplings, 3 are too small to tell from none, and taken as none. The fit misses the energies by 0.02 meV per spin, where those energies span 2.8 meV per spin. One of the orders lies 0.10 meV per spin below the calculated order.", "All of one atom's couplings add up to: Gd +2.62 meV. In such a sum each counts as positive where it favours this order. In the model, parallel spins lie 2.7 meV per spin above this order, with the structure held.", "Cooled in UppASD, the model ends in another collinear order, 0.06 meV per spin below this order. That gain is 4.5% of the cooled state's energy. In that state the Gd–Gd pairs at 5.90 Å that are parallel in this order have a mean cosine of −1.00.", "In a classical Monte Carlo (UppASD) the cooled state orders at 5.6 K, against 11 K in mean field. Since that state isn't the collinear order that was calculated, neither of its temperatures is given as a value."]}, "run_times": {"this_property": ["r²SCAN single point, 12 runs (spin-polarised): from 21 s (18 atoms, 36 k-points) to 70 s (36 atoms, 18 k-points) on 4 vCPUs (AMD EPYC), summing to 8.2 min.", "r²SCAN single point, 2 runs (36 atoms, 18 k-points, spin-polarised): 15 to 27 s each on 16 vCPUs (AMD EPYC).", "UppASD, classical Heisenberg Monte Carlo temperature scan with the model's ground state (4 spins and 18 couplings per cell, supercells of some thousands of spins): 21 s on 16 vCPUs (Intel Xeon).", "Together these used 50 vCPU-minutes."]}}